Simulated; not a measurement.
{"formula": "Tl2MnBr3F", "space_group": "Immm", "property": "orbital make-up of the electronic states", "method": {"name": "r²SCAN+U+rVV10 (U = 1.7 eV on Mn), with Löwdin's projections of the states", "program": "our DFT code", "known_error": "In our tests on eleven compounds of Cr to Ni, VASP's U, which acts on other orbitals than our DFT code's, gave the d states 1 to 9 points more of the valence edge, in one made the lowest empty state another band's, and moved the d states' centre up by up to 0.4 eV and the anion's p down by up to 0.6 in the five where those were compared, while another choice of orbitals often changes a share by 10 to 60% of itself."}, "notes": ["Our DFT code projects the states on free atoms' orbitals, made orthogonal by Löwdin's method, and our own script averages over energy, so counts and shares are approximate.", "A shell's centre is the mean energy of the middle 80% of its filled states, over all its element's atoms, and its marks are the means around their 10% and 90% points. Its count includes its share of the bonds, so a formally empty shell has one too.", "What a shell has below the lowest energy that is counted, as in the 2s bands of N, O and F, is left out, so its count can be short.", "Energies are from the valence-band top, and states are counted down to −12 eV, or −17 for Tl 6s. A shell may have gaps between its marks, so its centre is a mean and needn't be a level. Weight in a distant band can pull a mark far out, and the centre too.", "The U lowers the filled states of the shell that it acts on and raises the empty ones, so these figures depend on its size.", "The shares of the highest filled and the lowest empty state are means over any states that are degenerate with them. Those within 0.3 eV can differ, since a flatter band nearby can outweigh that state.", "The rest of the states lies in shells that aren't named, such as most elements' outer s, or in no orbital, as between the atoms. Most metals' empty p shells aren't projected on, so their neighbours' counts and shares take in part of that weight.", "These states are calculated without spin–orbit coupling, which would split Br 4p and Tl 6p.", "The remaining notes are on the crystal's structure and ground state.", "In our tests on five chlorides and bromides, the gap in r²SCAN with a U was up to 1.5 eV too narrow. We have tested no fluoride, whose gap may be several eV too narrow.", "With spin–orbit coupling a gap in r²SCAN+U+rVV10 is usually too narrow, so it needn't be nearer the real one than the gap without.", "r²SCAN+U+rVV10 can choose the wrong magnetic order, or give one to a crystal that really has none."], "structure": {"cell": {"a": 4.062, "b": 5.399, "c": 17.322}, "sites": [["Tl", "4i", 0, 0, 0.3492], ["Mn", "2a", 0, 0, 0], ["Br", "2d", 0.5, 0, 0.5], ["Br", "4i", 0, 0, 0.1587], ["F", "2b", 0, 0.5, 0.5]], "relaxed_in": "r²SCAN+U+rVV10 (U = 1.7 eV on Mn)", "starting_structure": "a calculated one from the Alexandria database"}, "values": {"filled_shells": {"Tl 6s": {"electrons_per_atom": 1.9, "centre_eV": -3.72, "lower_mark_eV": -5.2, "upper_mark_eV": -0.7}, "Tl 6p": {"electrons_per_atom": 0.7, "centre_eV": -2.52, "lower_mark_eV": -4.5, "upper_mark_eV": -1.2}, "Mn 3d": {"electrons_per_atom": 5.2, "centre_eV": -2.77, "lower_mark_eV": -4.6, "upper_mark_eV": -0.7}, "Br 4p": {"electrons_per_atom": 5.4, "centre_eV": -2.05, "lower_mark_eV": -4.3, "upper_mark_eV": -0.8}, "F 2p": {"electrons_per_atom": 5.7, "centre_eV": -4.07, "lower_mark_eV": -5.7, "upper_mark_eV": -2.0}}, "shares_within_0.3_eV_of_the_valence_band_top_percent": {"Br 4p": 54, "Tl 6s": 20, "Mn 3d": 18, "F 2p": 4, "Tl 6p": 2, "the rest": 1}, "shares_within_0.3_eV_of_the_conduction_band_bottom_percent": {"Tl 6p": 85, "Br 4p": 3, "Tl 6s": 1, "the rest": 10}, "shares_of_the_highest_filled_state_percent": {"Br 4p": 60, "Tl 6s": 31, "Mn 3d": 7, "F 2p": 1, "the rest": 1}, "shares_of_the_lowest_empty_state_percent": {"Tl 6p": 87, "Br 4p": 2, "the rest": 11}}, "ground_state": {"method": "r²SCAN+U+rVV10", "program": "our DFT code", "energy_above_hull_meV_per_atom": 28, "magnetic_order": "antiferromagnetic"}, "run_times": {"this_property": ["Our DFT code, r²SCAN+U+rVV10 single point with density of states (14 atoms, 4×4×4 k-mesh, 9×9×9 k-mesh for the density of states, spin-polarised): 1.8 min on 16 vCPUs (Intel Xeon)."]}}